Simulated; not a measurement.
{"formula": "Ba2Ni(PO4)2", "space_group": "P2_1/c", "property": "band gap", "method": {"name": "HSE06, without phonons or spin–orbit coupling", "program": "dft", "known_error": "In our tests on 44 magnetic insulators of 3d metals, HSE06 missed the measured gap, mostly an edge of absorption, by 0.7 eV on average, and was usually too wide."}, "notes": ["Whether the gap is direct is judged in the zone of the magnetic cell, which is twice as large as the crystal's primitive cell and folds its bands.", "Excitations within a partly filled d shell can absorb light far below this gap.", "The remaining notes are on the crystal's structure and ground state.", "r²SCAN+U can choose the wrong magnetic order, or give one to a crystal that really has none."], "structure": {"cell": {"a": 5.325, "b": 8.826, "c": 16.908, "beta": 107.63}, "sites": [["Ba", "4e", 0.029, 0.1536, 0.2699], ["Ba", "4e", 0.1786, 0.7044, 0.981], ["Ni", "4e", 0.4081, 0.0105, 0.1335], ["P", "4e", 0.1902, 0.0851, 0.9214], ["P", "4e", 0.4185, 0.113, 0.6665], ["O", "4e", 0.0946, 0.6349, 0.6265], ["O", "4e", 0.2269, 0.0848, 0.0141], ["O", "4e", 0.2433, 0.0291, 0.5892], ["O", "4e", 0.2407, 0.5711, 0.3873], ["O", "4e", 0.2921, 0.6141, 0.8335], ["O", "4e", 0.3095, 0.2233, 0.1666], ["O", "4e", 0.3874, 0.1939, 0.8999], ["O", "4e", 0.3918, 0.0315, 0.7447]], "relaxed_in": "r²SCAN+U (U = 2.4 eV on Ni)", "starting_structure": "a measured one from the Crystallography Open Database"}, "values": {"band_gap_eV": 5.6, "gap_type": "direct", "least_direct_gap_eV": 5.6, "sizes_of_the_largest_moments_within_atomic_spheres_μB": {"Ni": 1.74}}, "ground_state": {"method": "r²SCAN+U", "program": "dft", "energy_above_hull_meV_per_atom": 19, "band_gap_eV": 4.29, "magnetic_order": "antiferromagnetic"}, "run_times": {"this_property": ["HSE06 single point with band energies (104 atoms, 4 k-points, bands at 3 k-points, spin-polarised): 5.0 min on 32 vCPUs (AMD EPYC)."]}}